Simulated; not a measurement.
{"formula": "SrO2", "space_group": "I4/mmm", "property": "relaxed structure and ground state", "method": {"name": "BLYP", "program": "dft", "in_general": "The crystal is relaxed with density functional theory in a plane-wave PAW code, using BLYP, a GGA functional, with spin. DFT starts from a learned potential's guess (PET-MAD or PET-OMat) where that lies near the starting structure, and from the starting structure too where the guess goes far. A few collinear magnetic orders are tried wherever a moment survives, and the relaxation keeps the starting symmetry unless such an order lowers it. All this is at 0 K, for perfectly ordered crystals, without zero-point energy, spin–orbit coupling, a Hubbard U or long-range dispersion forces."}, "structure": {"cell": {"a": 3.602, "c": 6.939}, "sites": [["Sr", "2a", 0, 0, 0], ["O", "4e", 0, 0, 0.3899]], "relaxed_in": "BLYP", "starting_structure": "a measured one from the Crystallography Open Database", "before_relaxation": {"space_group": "I4/mmm", "cell": {"a": 3.55, "c": 6.55}, "sites": [["Sr", "2a", 0, 0, 0], ["O", "4e", 0, 0, 0.397]]}}, "values": {"volume_Å3_per_atom": 15.01, "density_g_per_cm3": 4.41, "formation_energy_eV_per_atom": -1.972, "band_gap_eV": 2.84, "least_direct_gap_eV": 3.08, "magnetic_order": "none"}, "measured": ["Measured at an unlisted temperature: a = 3.550 Å and c = 6.550 Å (Zeitschrift für Kristallographie 92, 344, 1935; COD 1010114). Cells that old were often given in kX units, and so may be 0.2% too short. The relaxed volume is 9.1% larger. In the measured cell, the relaxed fractional coordinates put every atom within 0.05 Å of its measured place."], "notes_on_the_results": {"notes": ["Relaxed SrO₂: space group I4/mmm, 3 atoms in the primitive cell, 15.01 Å³ per atom, 4.41 g/cm³", "Neighbours: Sr has 10 O (8 at 2.66 and 2 at 2.71 Å). O has 1 O at 1.53 Å and 5 Sr (4 at 2.66 and 1 at 2.71 Å). The shortest Sr–Sr distance is 3.60 Å.", "Formation energy: −1.972 eV per atom, from fcc Sr (space group Fm-3m) and O₂ molecules.", "Magnetism: no moments survive from a start with parallel spins.", "Band gap (BLYP): 2.84 eV, indirect, from the zone-boundary point k = (0, 0, 1) to a point near k = (0, 0, 0.62). The least direct gap is 3.08 eV, at a point near k = (0, 0, 0.71). Here k is in the reciprocal axes of the conventional cell."]}, "run_times": {"this_calculation": ["BLYP single point, 2 runs (3 atoms): 5 s (200 k-points, spin-polarised) and 7 s (800 k-points) on 4 vCPUs.", "BLYP relaxation (3 atoms, 200 k-points, 7 steps): 7 s on 4 vCPUs (AMD EPYC).", "BLYP single point with band energies, 3 runs (3 atoms, 200 k-points): from 3 s (bands at 20 k-points) to 4 s (bands at 106 k-points) on 4 vCPUs (AMD EPYC), summing to 10 s.", "Together these used 1.9 vCPU-minutes."]}}